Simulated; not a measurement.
{"formula": "MnFeRuSi", "space_group": "F-43m", "property": "altermagnetism and spin splitting", "method": {"name": "r²SCAN", "program": "dft", "known_error": "Its classing of a given order agreed with a second analysis for all 137 antiferromagnets in our tests, so it is as sure as the calculated order and structure."}, "notes": ["The remaining notes are on the crystal's structure and ground state.", "r²SCAN puts the magnetic metals Cr, Fe and Co too low in energy beside many of their compounds, so one that has been made can seem unstable, most of all where that element is among its competing phases.", "r²SCAN can give a metal moments that are too large, or that the real one lacks, and can choose the wrong order."], "caution": "The crystal's structure or ground state is in some doubt; see the notes after the results.", "structure": {"cell": {"a": 5.764}, "sites": [["Mn", "4a", 0, 0, 0], ["Fe", "4c", 0.25, 0.25, 0.25], ["Ru", "4d", 0.75, 0.75, 0.75], ["Si", "4b", 0.5, 0.5, 0.5]], "relaxed_in": "r²SCAN", "starting_structure": "a calculated one from the Open Quantum Materials Database"}, "values": {"is_altermagnet": false, "largest_spin_moment_within_a_sphere_μB": 3.07}, "ground_state": {"method": "r²SCAN", "program": "dft", "energy_above_hull_meV_per_atom": 66, "magnetic_order": "antiferromagnetic"}, "notes_on_the_results": {"notes": ["In the calculated order, spins are opposed in 1/4 of the Fe–Mn pairs at 2.50 Å. The real crystal's pattern can be another.", "It isn't an altermagnet, since a translation takes one spin's atoms to the other's, which makes the two spins' bands the same at every k-point. None of the orders that were searched is one.", "The remaining notes are on the crystal's structure and ground state.", "In its magnetic order, a distortion strains the crystal by up to 0.9% and shifts atoms by up to 0.03 Å, which is averaged out in the structure that is given."]}}